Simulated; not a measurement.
{"material": "amorphous Hf₃₄Al₃₁Si₂₉La₆ oxynitride with 13% N", "family": "amorphous high-κ oxides", "design": {"base": "Hf", "second": "Al", "second_percent": 31, "third": "Si", "third_percent": 29, "fourth": "La", "fourth_percent": 6, "nitrogen": 13}, "nominal_atomic_percent": {"Al": 11.46, "Hf": 12.57, "La": 2.22, "N": 8.19, "O": 54.83, "Si": 10.72}, "method": "One cell of this glass, which learned potentials quenched from the melt and DFT then relaxed. One cell's values scatter about the glass's. Springs kept the hot anions from pairing. So fast a quench leaves more disorder than a real glass has, and the composition may really crystallise or unmix. VASP then calculated the cells in r²SCAN+rVV10 at one k-point, without spin. A cell counts as relaxed if no force is over 0.15 eV/Å. A learned potential proposes how the ions follow a strain or a field, and directions in which it slides are pinned. That can leave one cell's modulus a fifth too high. The moduli are Voigt's averages, an upper bound. Neighbours are counted within 1.32 times the cation's usual distance to its three nearest anions, and their means are over the cations. The mean bond length averages each kind of bond's median. The formation energy is from the elements' crystals and molecules, whose runs had their own cutoff and k-meshes, with no correction. The electrons' responses are plain r²SCAN's. The spectrum is of independent electrons on a finer mesh, with the empty bands raised by HSE06's shift. Tauc's line is fitted where α is 30,000 to 200,000 per cm, and no gap is given where it ends well below the cells' lowest transitions. The index is at 633 nm, from ε∞ in a finite field, with that spectrum's dispersion.", "check_against_measurements": {"summary": "Against measurements on dense films and bulk glasses of oxides and oxynitrides, this method's mean error, and its root-mean-square error in a change, were: density 1% low and 5% (45 cases); Young's modulus 18% low and 21% (29 cases); index 1% high and 3% (34 cases); dielectric constant κ 3% low and 37% (76 cases); Tauc gap 13% low and 23% (31 cases, and 1 with no value). Over amorphous materials of all sorts, they were 1% high and 2% for 50 bond lengths, and 1% high and 13% for 53 coordination numbers. No formation energy or thermal conductivity was compared.", "properties": {"density": {"bar": "met", "least_change_taken_as_resolved": "12%"}, "Young's modulus": {"bar": "missed, with an error in a change of 21% (23% among films), against a bar of 11% and 64% for predicting no change", "least_change_taken_as_resolved": "26%"}, "refractive index": {"bar": "missed, with an error in a change of 4.1% among films, against a bar of 3.5% and 19% for predicting no change", "least_change_taken_as_resolved": "7%"}, "dielectric constant κ": {"bar": "missed, with an error in a change of 37% (45% among films), against a bar of 15% and 90% for predicting no change", "least_change_taken_as_resolved": "57%"}, "Tauc gap": {"bar": "missed, with an error in a change of 23%, against a bar of 9% and 39% for predicting no change", "least_change_taken_as_resolved": "26%"}, "mean bond length": {"bar": "missed, with an error in a change of 2.7% among films, against a bar of 2% and 22% for predicting no change", "least_change_taken_as_resolved": "4%"}, "mean coordination number": {"bar": "missed, with an error in a change of 13% (15% among films), against a bar of 10% and 69% for predicting no change", "least_change_taken_as_resolved": "17%"}}}, "atoms_in_the_cell": {"Al": 12, "Hf": 12, "La": 2, "N": 8, "O": 55, "Si": 11}, "density_g_per_cm3": 5.218, "youngs_modulus_gpa": 117.087, "mean_coordination": 4.838, "mean_bond_length_angstrom": 1.936, "formation_energy_ev_per_atom": -3.041, "static_dielectric_constant": 9.841, "refractive_index": 1.831, "tauc_gap_ev": 4.936, "bulk_modulus_gpa": 95.1, "shear_modulus_gpa": 45.214, "electronic_dielectric_constant": 3.272, "hse06_gap_between_levels_at_gamma_ev": 4.331, "failures": [], "structure_from_the_learned_potential": {"cubic_cell_side_angstrom": 10.883, "positions_angstrom": {"Al": [[0.961, 6.321, 8.425], [4.936, 2.189, 0.054], [4.94, 3.479, 4.874], [5.425, 7.807, 2.652], [4.705, 4.691, 1.962], [10.664, 6.108, 0.321], [7.324, 3.423, 0.332], [4.504, 1.513, 3.232], [3.671, 7.24, 9.342], [8.731, 6.205, 5.497], [3.602, 10.307, 10.021], [4.526, 1.236, 6.729]], "Hf": [[10.489, 2.753, 0.759], [8.824, 4.62, 8.728], [7.773, 5.993, 2.085], [1.503, 4.229, 2.787], [2.057, 9.472, 6.946], [2.964, 4.382, 7.488], [2.04, 7.413, 2.244], [6.102, 5.092, 6.936], [1.369, 1.458, 4.432], [2.019, 1.59, 8.91], [7.616, 1.686, 6.557], [1.078, 9.168, 10.114]], "La": [[10.221, 9.127, 4.599], [7.534, 10.665, 9.718]], "N": [[8.394, 5.207, 4.038], [6.077, 8.851, 4.061], [5.307, 3.998, 0.281], [9.201, 3.182, 7.395], [5.334, 6.761, 9.891], [7.382, 5.635, 10.838], [8.563, 0.298, 7.684], [2.141, 10.45, 8.823]], "O": [[0.37, 2.682, 5.662], [10.797, 9.722, 6.87], [1.451, 5.702, 6.738], [3.136, 8.577, 10.366], [5.188, 9.893, 9.188], [1.86, 0.129, 5.728], [0.99, 7.418, 0.427], [1.067, 8.046, 8.459], [1.297, 2.036, 2.015], [6.314, 8.905, 6.935], [9.523, 6.593, 1.516], [2.531, 5.859, 9.047], [6.49, 3.547, 5.788], [3.878, 1.255, 9.884], [10.433, 5.836, 9.39], [1.101, 3.494, 8.083], [6.01, 1.484, 7.623], [10.523, 0.55, 3.828], [7.648, 8.408, 9.882], [5.806, 0.437, 2.858], [10.399, 6.736, 5.498], [8.262, 10.434, 3.26], [5.662, 6.007, 2.662], [6.71, 7.843, 1.358], [2.285, 10.642, 0.616], [0.804, 8.652, 2.988], [4.147, 4.655, 5.911], [3.773, 8.167, 2.344], [9.314, 1.306, 1.559], [3.302, 2.351, 7.447], [8.462, 2.209, 3.991], [4.669, 4.75, 8.457], [8.19, 7.9, 5.328], [10.385, 3.556, 2.964], [5.003, 3.361, 3.137], [0.859, 1.998, 10.402], [0.199, 1.222, 7.842], [3.903, 1.779, 1.448], [0.517, 4.598, 0.871], [3.01, 5.26, 1.933], [8.106, 5.743, 7.102], [1.457, 5.991, 3.891], [6.846, 4.268, 8.819], [5.924, 6.661, 5.744], [6.645, 1.77, 0.012], [10.261, 10.147, 9.508], [4.112, 10.394, 6.807], [1.75, 8.028, 5.54], [2.443, 3.172, 4.088], [6.947, 0.305, 5.277], [2.896, 0.528, 3.212], [8.965, 3.339, 10.402], [4.524, 1.77, 5.055], [3.803, 8.129, 7.745], [7.964, 3.847, 1.955]], "Si": [[8.812, 3.735, 3.415], [9.118, 0.943, 3.105], [5.776, 5.093, 9.905], [6.677, 10.444, 3.871], [1.099, 6.571, 5.39], [4.956, 9.297, 7.682], [10.783, 2.742, 7.181], [6.801, 7.299, 10.642], [2.49, 0.949, 1.68], [6.58, 8.115, 5.509], [10.119, 10.723, 7.956]]}}, "structure_relaxed_by_dft": {"cubic_cell_side_angstrom": 10.877, "positions_angstrom": {"Al": [[0.965, 6.33, 8.427], [4.936, 2.187, 0.048], [4.912, 3.483, 4.876], [5.417, 7.799, 2.652], [4.704, 4.685, 1.967], [10.65, 6.119, 0.32], [7.326, 3.448, 0.323], [4.502, 1.516, 3.23], [3.671, 7.248, 9.342], [8.73, 6.197, 5.5], [3.591, 10.298, 10.018], [4.524, 1.236, 6.732]], "Hf": [[10.485, 2.767, 0.762], [8.832, 4.621, 8.716], [7.764, 5.995, 2.096], [1.511, 4.218, 2.794], [2.071, 9.458, 6.951], [2.958, 4.382, 7.498], [2.045, 7.382, 2.23], [6.096, 5.09, 6.948], [1.38, 1.453, 4.437], [2.019, 1.587, 8.906], [7.608, 1.693, 6.528], [1.058, 9.174, 10.117]], "La": [[10.229, 9.116, 4.604], [7.517, 10.673, 9.671]], "N": [[8.378, 5.197, 4.039], [6.071, 8.84, 4.058], [5.291, 3.996, 0.289], [9.19, 3.189, 7.365], [5.343, 6.754, 9.865], [7.376, 5.617, 10.846], [8.567, 0.314, 7.658], [2.136, 10.44, 8.816]], "O": [[0.377, 2.688, 5.651], [10.805, 9.715, 6.86], [1.452, 5.7, 6.74], [3.125, 8.574, 10.364], [5.177, 9.876, 9.191], [1.864, 0.135, 5.736], [0.985, 7.419, 0.416], [1.067, 8.052, 8.456], [1.298, 2.049, 2.021], [6.317, 8.906, 6.929], [9.501, 6.625, 1.505], [2.538, 5.872, 9.041], [6.468, 3.539, 5.797], [3.874, 1.247, 9.879], [10.427, 5.834, 9.389], [1.095, 3.497, 8.078], [6.017, 1.462, 7.623], [10.523, 0.543, 3.839], [7.651, 8.405, 9.874], [5.802, 0.432, 2.847], [10.395, 6.724, 5.497], [8.26, 10.417, 3.254], [5.658, 6.002, 2.672], [6.697, 7.831, 1.356], [2.267, 10.637, 0.617], [0.8, 8.614, 2.986], [4.137, 4.661, 5.924], [3.769, 8.155, 2.335], [9.32, 1.307, 1.56], [3.304, 2.349, 7.444], [8.458, 2.196, 3.996], [4.667, 4.718, 8.471], [8.188, 7.888, 5.315], [10.38, 3.55, 2.962], [5.002, 3.357, 3.139], [0.874, 2.022, 10.402], [0.206, 1.222, 7.833], [3.902, 1.778, 1.446], [0.506, 4.618, 0.889], [3.008, 5.254, 1.931], [8.097, 5.737, 7.099], [1.469, 5.977, 3.898], [6.851, 4.279, 8.821], [5.912, 6.656, 5.75], [6.652, 1.789, 10.872], [10.253, 10.154, 9.496], [4.116, 10.39, 6.804], [1.754, 8.023, 5.537], [2.466, 3.171, 4.095], [6.943, 0.298, 5.268], [2.899, 0.528, 3.209], [8.971, 3.346, 10.391], [4.525, 1.764, 5.055], [3.801, 8.122, 7.74], [7.956, 3.846, 1.956]], "Si": [[8.804, 3.728, 3.413], [9.121, 0.932, 3.104], [5.749, 5.083, 9.897], [6.673, 10.428, 3.862], [1.104, 6.565, 5.39], [4.958, 9.292, 7.679], [10.778, 2.741, 7.172], [6.805, 7.285, 10.628], [2.485, 0.952, 1.678], [6.576, 8.107, 5.503], [10.12, 10.721, 7.937]]}}, "run_times": ["melt and quench on the learned potential PET-MAD-S 1.6 (with VASP's single points, to correct its pressure), 6 runs (97 to 103 atoms): 7,756 to 8,860 s each on 4 vCPUs (AMD EPYC).", "r²SCAN+rVV10 relaxation in VASP, 6 runs (97 to 103 atoms): 274 to 417 s each on 16 vCPUs (AMD EPYC, Intel Xeon).", "r²SCAN response to a field in VASP, 4 runs (100 atoms): 1,355 to 2,287 s each on 16 vCPUs (AMD EPYC, Intel Xeon).", "r²SCAN+rVV10 force constants in VASP, 4 runs (100 atoms): 507 to 778 s each on 16 vCPUs (AMD EPYC, Intel Xeon).", "r²SCAN+rVV10 elastic constants in VASP, 6 runs (97 to 103 atoms): 923 to 1,635 s each on 16 vCPUs (AMD EPYC, Intel Xeon).", "HSE06 levels in VASP, 4 runs (100 atoms): 213 to 295 s each on 16 vCPUs (AMD EPYC, Intel Xeon).", "r²SCAN optical spectrum in VASP, 4 runs (100 atoms): 550 to 926 s each on 16 vCPUs (AMD EPYC)."]}